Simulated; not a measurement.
{"formula": "MoOCl3", "space_group": "P2_1/c", "property": "infrared spectrum", "method": {"name": "r²SCAN+U+rVV10 (U = 2.7 eV on Mo), from the harmonic vibrations at Γ and the Born charges, with those charges from Berry phases, and with the electronic permittivity in HSE06", "program": "dft", "known_error": "In our tests of r²SCAN on 200 measured infrared and Raman lines of 41 crystals, half of the frequencies were within 1.6% and nine in ten within 7%, soft ones worst, but no intensity was compared with a measurement; none of those tests was on a magnet."}, "notes": ["In our tests HSE06's electronic permittivity was 5% below the measured one in MnO, and 7 to 25% below PBEsol+U's in four oxides.", "By symmetry, the optical modes are 15Ag + 15Bg, seen in Raman spectra alone; and 14Au + 13Bu, seen in infrared spectra alone.", "Only a few kinds of bond are examined in naming a mode's motion, so it may also stretch others.", "The lines are at their harmonic, transverse frequencies. Stability away from Γ wasn't calculated. Intensities are areas, averaged over directions and for a mole of the formula as it's written. A relative one has the largest as 100, and is null where symmetry forbids the line. Brackets give the direction of the field that is absorbed. Only the main shares of the kinetic energy are given.", "The remaining notes are on the crystal's structure and ground state.", "A real form can lie above another if it is made at high pressure or temperature. DFT can also misrank two forms, as r²SCAN puts rutile above anatase, and hcp Co above bcc.", "r²SCAN+U+rVV10 can choose the wrong magnetic order, or give one to a crystal that really has none.", "A U can give moments to a compound with one d electron that really has none, as it does the metal SrVO₃, and VO₂, whose ions really pair."], "caution": "Some of these results are doubtful; see the notes after them.", "values": {"infrared_active_lines": 27, "strongest_line_cm-1": 342, "its_intensity_km_per_mol": 210, "total_intensity_km_per_mol": 900, "highest_polar_longitudinal_frequency_cm-1": 1058, "lines": [{"frequency_cm-1": 19, "symmetry": "Ag", "relative_intensity": null, "raman_active": true, "kinetic_energy": "Cl 49%, Mo 44%"}, {"frequency_cm-1": 29, "symmetry": "Ag", "relative_intensity": null, "raman_active": true, "kinetic_energy": "Cl 52%, Mo 43%"}, {"frequency_cm-1": 44, "symmetry": "Bg", "relative_intensity": null, "raman_active": true, "kinetic_energy": "Cl 63%, Mo 24%"}, {"frequency_cm-1": 44, "symmetry": "Au (∥ b)", "relative_intensity": 0, "raman_active": false, "kinetic_energy": "Cl 50%, Mo 36%"}, {"frequency_cm-1": 53, "symmetry": "Bg", "relative_intensity": null, "raman_active": true, "kinetic_energy": "Mo 46%, Cl 45%", "motion": "shifts MoO groups"}, {"frequency_cm-1": 62, "symmetry": "Bu (⊥ b)", "relative_intensity": 3, "raman_active": false, "kinetic_energy": "Cl 78%, O 18%"}, {"frequency_cm-1": 81, "symmetry": "Au (∥ b)", "relative_intensity": 0, "raman_active": false, "kinetic_energy": "Cl 58%, Mo 32%"}, {"frequency_cm-1": 86, "symmetry": "Ag", "relative_intensity": null, "raman_active": true, "kinetic_energy": "Cl 74%, O 19%"}, {"frequency_cm-1": 86, "symmetry": "Bg", "relative_intensity": null, "raman_active": true, "kinetic_energy": "Mo 47%, Cl 43%"}, {"frequency_cm-1": 95, "symmetry": "Ag", "relative_intensity": null, "raman_active": true, "kinetic_energy": "Cl 69%, Mo 24%"}, {"frequency_cm-1": 96, "symmetry": "Bg", "relative_intensity": null, "raman_active": true, "kinetic_energy": "Cl 79%, Mo 16%"}, {"frequency_cm-1": 97, "symmetry": "Bu (⊥ b)", "relative_intensity": 4, "raman_active": false, "kinetic_energy": "Cl 60%, Mo 30%"}, {"frequency_cm-1": 104, "symmetry": "Au (∥ b)", "relative_intensity": 0, "raman_active": false, "kinetic_energy": "Cl 62%, Mo 25%"}, {"frequency_cm-1": 116, "symmetry": "Au (∥ b)", "relative_intensity": 0, "raman_active": false, "kinetic_energy": "Cl 73%, O 21%"}, {"frequency_cm-1": 118, "symmetry": "Ag", "relative_intensity": null, "raman_active": true, "kinetic_energy": "Cl 60%, Mo 26%"}, {"frequency_cm-1": 120, "symmetry": "Bu (⊥ b)", "relative_intensity": 0, "raman_active": false, "kinetic_energy": "Cl 58%, Mo 31%"}, {"frequency_cm-1": 121, "symmetry": "Bg", "relative_intensity": null, "raman_active": true, "kinetic_energy": "Cl 57%, O 27%, Mo 16%"}, {"frequency_cm-1": 134, "symmetry": "Au (∥ b)", "relative_intensity": 0, "raman_active": false, "kinetic_energy": "Cl 76%"}, {"frequency_cm-1": 134, "symmetry": "Bg", "relative_intensity": null, "raman_active": true, "kinetic_energy": "Cl 82%"}, {"frequency_cm-1": 139, "symmetry": "Bu (⊥ b)", "relative_intensity": 1, "raman_active": false, "kinetic_energy": "Cl 89%"}, {"frequency_cm-1": 140, "symmetry": "Ag", "relative_intensity": null, "raman_active": true, "kinetic_energy": "Cl 82%"}, {"frequency_cm-1": 141, "symmetry": "Ag", "relative_intensity": null, "raman_active": true, "kinetic_energy": "Cl 72%, Mo 24%"}, {"frequency_cm-1": 146, "symmetry": "Bu (⊥ b)", "relative_intensity": 13, "raman_active": false, "kinetic_energy": "Cl 74%, Mo 22%"}, {"frequency_cm-1": 171, "symmetry": "Bg", "relative_intensity": null, "raman_active": true, "kinetic_energy": "Cl 79%, Mo 17%"}, {"frequency_cm-1": 172, "symmetry": "Au (∥ b)", "relative_intensity": 0, "raman_active": false, "kinetic_energy": "Cl 80%, Mo 19%"}, {"frequency_cm-1": 180, "symmetry": "Au (∥ b)", "relative_intensity": 0, "raman_active": false, "kinetic_energy": "Cl 91%"}, {"frequency_cm-1": 182, "symmetry": "Bg", "relative_intensity": null, "raman_active": true, "kinetic_energy": "Cl 91%"}, {"frequency_cm-1": 189, "symmetry": "Ag", "relative_intensity": null, "raman_active": true, "kinetic_energy": "Cl 91%"}, {"frequency_cm-1": 189, "symmetry": "Bu (⊥ b)", "relative_intensity": 2, "raman_active": false, "kinetic_energy": "Cl 89%"}, {"frequency_cm-1": 205, "symmetry": "Bu (⊥ b)", "relative_intensity": 4, "raman_active": false, "kinetic_energy": "O 66%, Cl 30%", "motion": "turns MoO groups"}, {"frequency_cm-1": 209, "symmetry": "Ag", "relative_intensity": null, "raman_active": true, "kinetic_energy": "O 68%, Cl 25%", "motion": "turns MoO groups"}, {"frequency_cm-1": 218, "symmetry": "Bg", "relative_intensity": null, "raman_active": true, "kinetic_energy": "O 62%, Cl 24%", "motion": "turns MoO groups"}, {"frequency_cm-1": 219, "symmetry": "Au (∥ b)", "relative_intensity": 0, "raman_active": false, "kinetic_energy": "O 61%, Cl 26%", "motion": "turns MoO groups"}, {"frequency_cm-1": 234, "symmetry": "Au (∥ b)", "relative_intensity": 8, "raman_active": false, "kinetic_energy": "O 66%, Cl 22%", "motion": "turns MoO groups"}, {"frequency_cm-1": 237, "symmetry": "Bu (⊥ b)", "relative_intensity": 7, "raman_active": false, "kinetic_energy": "O 65%, Cl 23%", "motion": "turns MoO groups"}, {"frequency_cm-1": 240, "symmetry": "Ag", "relative_intensity": null, "raman_active": true, "kinetic_energy": "O 63%, Cl 26%", "motion": "turns MoO groups"}, {"frequency_cm-1": 245, "symmetry": "Bg", "relative_intensity": null, "raman_active": true, "kinetic_energy": "O 66%, Cl 25%", "motion": "turns MoO groups"}, {"frequency_cm-1": 263, "symmetry": "Bu (⊥ b)", "relative_intensity": 30, "raman_active": false, "kinetic_energy": "Cl 91%", "motion": "stretches Mo–Cl"}, {"frequency_cm-1": 264, "symmetry": "Ag", "relative_intensity": null, "raman_active": true, "kinetic_energy": "Cl 90%", "motion": "stretches Mo–Cl"}, {"frequency_cm-1": 264, "symmetry": "Bg", "relative_intensity": null, "raman_active": true, "kinetic_energy": "Cl 90%", "motion": "stretches Mo–Cl"}, {"frequency_cm-1": 266, "symmetry": "Au (∥ b)", "relative_intensity": 0, "raman_active": false, "kinetic_energy": "Cl 91%", "motion": "stretches Mo–Cl"}, {"frequency_cm-1": 291, "symmetry": "Bu (⊥ b)", "relative_intensity": 13, "raman_active": false, "kinetic_energy": "Cl 74%, Mo 19%", "motion": "stretches Mo–Cl"}, {"frequency_cm-1": 293, "symmetry": "Ag", "relative_intensity": null, "raman_active": true, "kinetic_energy": "Cl 72%, Mo 20%", "motion": "stretches Mo–Cl"}, {"frequency_cm-1": 297, "symmetry": "Au (∥ b)", "relative_intensity": 23, "raman_active": false, "kinetic_energy": "Cl 77%, Mo 22%", "motion": "stretches Mo–Cl"}, {"frequency_cm-1": 306, "symmetry": "Bg", "relative_intensity": null, "raman_active": true, "kinetic_energy": "Cl 75%, Mo 24%", "motion": "stretches Mo–Cl"}, {"frequency_cm-1": 342, "symmetry": "Bu (⊥ b)", "relative_intensity": 100, "raman_active": false, "kinetic_energy": "Cl 69%, Mo 30%", "motion": "stretches Mo–Cl"}, {"frequency_cm-1": 342, "symmetry": "Ag", "relative_intensity": null, "raman_active": true, "kinetic_energy": "Cl 69%, Mo 31%", "motion": "stretches Mo–Cl"}, {"frequency_cm-1": 353, "symmetry": "Au (∥ b)", "relative_intensity": 9, "raman_active": false, "kinetic_energy": "Cl 72%, Mo 27%", "motion": "stretches Mo–Cl"}, {"frequency_cm-1": 354, "symmetry": "Bg", "relative_intensity": null, "raman_active": true, "kinetic_energy": "Cl 78%, Mo 22%", "motion": "stretches Mo–Cl"}, {"frequency_cm-1": 380, "symmetry": "Au (∥ b)", "relative_intensity": 32, "raman_active": false, "kinetic_energy": "Cl 73%, Mo 26%", "motion": "stretches Mo–Cl"}, {"frequency_cm-1": 390, "symmetry": "Ag", "relative_intensity": null, "raman_active": true, "kinetic_energy": "Cl 71%, Mo 29%", "motion": "stretches Mo–Cl"}, {"frequency_cm-1": 396, "symmetry": "Bu (⊥ b)", "relative_intensity": 53, "raman_active": false, "kinetic_energy": "Cl 68%, Mo 32%", "motion": "stretches Mo–Cl"}, {"frequency_cm-1": 397, "symmetry": "Bg", "relative_intensity": null, "raman_active": true, "kinetic_energy": "Cl 67%, Mo 32%", "motion": "stretches Mo–Cl"}, {"frequency_cm-1": 1041, "symmetry": "Au (∥ b)", "relative_intensity": 49, "raman_active": false, "kinetic_energy": "O 86%", "motion": "stretches Mo–O"}, {"frequency_cm-1": 1047, "symmetry": "Ag", "relative_intensity": null, "raman_active": true, "kinetic_energy": "O 86%", "motion": "stretches Mo–O"}, {"frequency_cm-1": 1048, "symmetry": "Bu (⊥ b)", "relative_intensity": 75, "raman_active": false, "kinetic_energy": "O 86%", "motion": "stretches Mo–O"}, {"frequency_cm-1": 1049, "symmetry": "Bg", "relative_intensity": null, "raman_active": true, "kinetic_energy": "O 86%", "motion": "stretches Mo–O"}]}, "structure": {"cell": {"a": 5.664, "b": 13.389, "c": 6.04, "beta": 92.32}, "sites": [["Mo", "4e", 0.0132, 0.1585, 0.3077], ["O", "4e", 0.1795, 0.5767, 0.1056], ["Cl", "4e", 0.1917, 0.6908, 0.5557], ["Cl", "4e", 0.2739, 0.1829, 0.6162], ["Cl", "4e", 0.289, 0.0622, 0.1413]], "relaxed_in": "r²SCAN+U+rVV10 (U = 2.7 eV on Mo)", "starting_structure": "a measured one from the Crystallography Open Database"}, "ground_state": {"method": "r²SCAN+U+rVV10", "program": "dft", "energy_above_hull_meV_per_atom": 27, "magnetic_order": "antiferromagnetic", "kind_of_order_is_decided_in_this_method": false}, "notes_on_the_results": {"notes": ["The Born charges, as means over directions and each element's atoms, are 3.46 for Mo, −0.90 for O and −0.85 for Cl. A line's dipole needn't follow from the mean Born charges, since their principal values run from 2.84 to 4.45 for Mo, from −1.76 to −0.43 for O and from −1.84 to −0.11 for Cl.", "The lowest vibration at Γ, at 19 cm⁻¹, is too near zero to tell whether the crystal would distort.", "The remaining notes are on the crystal's structure and ground state.", "The crystal lies 27 meV per atom above another structure of this formula, one from our own calculations in space group P-42_1m.", "The magnetic order is undecided, since the lowest states are too close to rank with confidence.", "The gap depends on the order: in r²SCAN+U+rVV10 and on the same k-points, another state, with a net moment of 1.0 μB per formula unit, has a gap that is 0.06 eV narrower.", "The gap in r²SCAN+U+rVV10 may be too narrow, but a U on Mo or W can also open a gap in a crystal that is really a metal."]}, "run_times": {"this_property": ["r²SCAN+U+rVV10 finite-difference Γ-point phonons with their ground state (20 atoms, 32 k-points, spin-polarised): 19 min on 16 vCPUs (Intel Xeon).", "r²SCAN+U+rVV10 single point with Berry-phase polarisation, 31 runs (20 atoms, 75 k-points, spin-polarised): 13 to 94 s each on 16 vCPUs, summing to 26 min.", "HSE06 single point (20 atoms, 12 k-points, spin-polarised): 5.7 min on 16 vCPUs (Intel Xeon).", "HSE06 DFPT permittivity and Born charges with their ground state (20 atoms, 12 k-points, further k-points of its own for the field's response, spin-polarised): 7.6 min on 32 vCPUs (Intel Xeon).", "Together these used 18 vCPU-hours."]}}